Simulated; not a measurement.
{"formula": "LiNiPO4", "space_group": "Pnma", "property": "the optical frequencies, with the atoms that move in each", "method": {"name": "lattice dynamics at Γ, starting from the crystal as relaxed in BLYP", "program": "our DFT code", "run_in": "BLYP", "as_run": ["Our DFT code calculated the vibrations at Γ by perturbation theory in BLYP, for the relaxed crystal, in its magnetic order."], "in_general": "The harmonic frequencies at the zone centre of the primitive cell are calculated in the ground state's own method and magnetic order, for a metal or an insulator. They leave out the longitudinal shift, anharmonicity and the rest of the zone, so they can't show that a crystal is stable. Against 15 or more crystals' measurements, r²SCAN's and HSE06's highest frequency was typically 2 or 3% off, more if soft. Our DFT code gives the force constants, or VASP the forces on displaced atoms, from which our own scripts take them. The scripts impose the crystal's symmetry and the acoustic sum rule, and find the modes."}, "notes": ["Our DFT code calculated the vibrations at Γ by perturbation theory in BLYP, for the relaxed crystal, in its magnetic order."], "structure": {"cell": {"a": 10.236, "b": 5.986, "c": 4.763}, "sites": [["Li", "4a", 0, 0, 0], ["Ni", "4c", 0.2241, 0.25, 0.4859], ["P", "4c", 0.4052, 0.25, 0.9198], ["O", "4c", 0.0471, 0.25, 0.7007], ["O", "4c", 0.401, 0.25, 0.2428], ["O", "8d", 0.1659, 0.5437, 0.2785]], "relaxed_in": "BLYP", "starting_structure": "a measured one from the Crystallography Open Database"}, "values": {"lowest_optical_vibration_at_Γ_in_cm⁻¹": 98, "highest_vibration_at_Γ_without_the_longitudinal_shift_in_cm⁻¹": 1052}, "notes_on_the_results": {"notes": ["Optical vibrations at Γ in cm⁻¹, each with the element that has the largest share of its kinetic energy: 98 (53% Ni), 109 (59% Ni), 112 (36% O), 142 (49% O), 153 (72% Ni), 154 (72% O), 158 (92% Li), 160 (68% Ni), 164 (90% Li), 166 (46% O), 169 (43% Li), 169 (84% Li), 172 (79% O), 173 (80% Ni), 176 (83% Ni), 177 (66% Ni), 189 (34% Ni), 197 (37% O), 199 (43% Ni), 213 (60% Li), 213 (44% O), 214 (83% O), 226 (55% O), 228 (77% O), 228 (43% Li), 233 (64% O), 234 (50% O), 241 (48% O), 250 (48% O), 262 (42% O), 268 (45% Li), 275 (87% O), 275 (49% Li), 276 (51% Ni), 284 (80% O), 286 (94% O), 288 (97% O), 309 (84% O), 317 (92% O), 329 (49% Li), 332 (59% O), 382 (99% O), 383 (75% Li), 384 (77% Li), 395 (99% O), 419 (88% O), 421 (97% O), 423 (84% O), 431 (98% O), 438 (82% Li), 446 (60% Li), 462 (75% O), 474 (98% O), 506 (68% O), 507 (67% O), 528 (67% O), 532 (79% O), 535 (79% O), 546 (82% O), 547 (82% O), 549 (79% O), 588 (76% O), 589 (66% O), 599 (78% O), 600 (68% O), 861 (97% O), 863 (98% O), 865 (59% O), 866 (97% O), 866 (97% O), 872 (57% O), 878 (57% O), 886 (56% O), 930 (59% O), 936 (59% O), 941 (61% O), 996 (56% O), 998 (57% O), 1012 (57% O), 1019 (54% O), 1052 (55% O). In a polar crystal these are the transverse frequencies.", "Each element's frequency in cm⁻¹, if one of its atoms moved in every primitive cell, all in step, with the other atoms held, as a root mean square over sites and directions: Li 313, Ni 200, P 683 and O 548. The root mean square of all the frequencies at Γ, with the three acoustic ones as zero, is 508 cm⁻¹."]}, "run_times": {"this_calculation": ["Our DFT code, BLYP DFPT Γ-point phonons with their ground state (28 atoms, 80 k-points, spin-polarised): 11 min on 16 vCPUs (AMD EPYC)."]}}